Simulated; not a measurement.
{"formula": "Pb2UTeO8", "space_group": "P2_1/c", "property": "orbital make-up of the electronic states", "method": {"name": "r²SCAN, with Löwdin's projections of the states", "program": "our DFT code", "known_error": "In our tests on 61 crystals, our DFT code and VASP agreed within 0.05 eV on a centre and 1 point on a share nine times in ten, but another choice of orbitals often changes a share by 10 to 60% of itself, and typically moves a centre by 0.1 eV, or by 0.3 for an early metal's d and 0.7 for a metal's p."}, "notes": ["Our DFT code projects the states on free atoms' orbitals, made orthogonal by Löwdin's method, and our own script averages over energy, so counts and shares are approximate.", "A shell's centre is the mean energy of the middle 80% of its filled states, over all its element's atoms, and its marks are the means around their 10% and 90% points. Its count includes its share of the bonds, so a formally empty shell has one too.", "What a shell has below the lowest energy that is counted, as in the 2s bands of N, O and F, is left out, so its count can be short.", "Energies are from the valence-band top, and states are counted down to −12 eV, or −17 for Pb 6s and Te 5s. A shell may have gaps between its marks, so its centre is a mean and needn't be a level. Weight in a distant band can pull a mark far out, and the centre too.", "In reality the 5f states of U are much changed by spin–orbit coupling and by correlation, which are left out, so their figures are only a rough guide.", "The shares of the highest filled and the lowest empty state are means over any states that are degenerate with them. Those within 0.3 eV can differ, since a flatter band nearby can outweigh that state.", "The rest of the states lies in shells that aren't named, such as most elements' outer s, or in no orbital, as between the atoms. Most metals' empty p shells aren't projected on, so their neighbours' counts and shares take in part of that weight.", "The d shell of U is wide enough to take in part of the neighbours' states, so its weight in the filled states can be too high.", "These states are calculated without spin–orbit coupling, which would split Pb 6p and Te 5p.", "The remaining notes are on the crystal's structure and ground state.", "Where empty 5f levels set the gap, that in r²SCAN can be far narrower than a hybrid functional's, and we haven't tested it against measurement.", "With spin–orbit coupling a gap in r²SCAN is usually too narrow, so it needn't be nearer the real one than the gap without."], "values": {"filled_shells": {"Pb 6s": {"electrons_per_atom": 1.9, "centre_eV": -5.16, "lower_mark_eV": -7.1, "upper_mark_eV": -0.6}, "Pb 6p": {"electrons_per_atom": 0.9, "centre_eV": -2.83, "lower_mark_eV": -5.1, "upper_mark_eV": -0.8}, "U 6d": {"electrons_per_atom": 1.7, "centre_eV": -3.7, "lower_mark_eV": -6.1, "upper_mark_eV": -1.9}, "U 5f": {"electrons_per_atom": 2.5, "centre_eV": -2.1, "lower_mark_eV": -3.8, "upper_mark_eV": -0.8}, "Te 5s": {"electrons_per_atom": 0.7, "centre_eV": -9.37, "lower_mark_eV": -11.0, "upper_mark_eV": -8.0}, "Te 5p": {"electrons_per_atom": 1.2, "centre_eV": -5.33, "lower_mark_eV": -5.9, "upper_mark_eV": -3.9}, "O 2p": {"electrons_per_atom": 4.8, "centre_eV": -2.48, "lower_mark_eV": -5.4, "upper_mark_eV": -0.7}}, "shares_within_0.3_eV_of_the_valence_band_top_percent": {"O 2p": 67, "Pb 6s": 17, "U 5f": 6, "Pb 6p": 6, "the rest": 3}, "shares_within_0.3_eV_of_the_conduction_band_bottom_percent": {"U 5f": 95, "O 2p": 3, "Te 5s": 1, "Pb 6p": 1, "the rest": 1}, "shares_of_the_highest_filled_state_percent": {"O 2p": 60, "Pb 6s": 19, "U 5f": 11, "Pb 6p": 7, "the rest": 4}, "shares_of_the_lowest_empty_state_percent": {"U 5f": 99}}, "structure": {"cell": {"a": 5.769, "b": 7.809, "c": 7.965, "beta": 90.81}, "sites": [["Pb", "4e", 0.4951, 0.1657, 0.6856], ["U", "2a", 0, 0, 0], ["Te", "2c", 0, 0, 0.5], ["O", "4e", 0.1097, 0.0274, 0.7317], ["O", "4e", 0.1296, 0.7304, 0.9961], ["O", "4e", 0.2949, 0.0662, 0.0659], ["O", "4e", 0.297, 0.0826, 0.4344]], "relaxed_in": "r²SCAN", "starting_structure": "a measured one from the Crystallography Open Database"}, "ground_state": {"method": "r²SCAN", "program": "our DFT code", "energy_above_hull_meV_per_atom": 0, "magnetic_order": "none"}, "run_times": {"this_property": ["Our DFT code, r²SCAN single point with density of states (24 atoms, 80 k-points, 490-point k-mesh for the density of states): 57 s on 16 vCPUs (AMD EPYC)."]}}